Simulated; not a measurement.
{"formula": "Ta2Pd9Ga", "space_group": "P4/mmm", "property": "Bader charges", "method": {"name": "r²SCAN, with Bader's analysis of the density", "program": "our DFT code", "known_error": "In our tests on over 100 crystals, our DFT code's and VASP's mean charges of an element differed by 0.01 e in the median, and by about 0.3 e at most, in perchlorates, where our DFT code's match a calculation with all the electrons."}, "notes": ["Sites are numbered by element in the order of the structure's list, and are given only where an element's atoms differ by 0.05 e or more.", "A Bader charge is not an oxidation state: in a salt it's usually smaller, and in an alloy it also counts how the atoms share the space.", "Our own script averages the atoms' charges, and gives any maximum of the density on a bond between two like atoms of a non-metal or metalloid to those atoms.", "Electrons between the atoms, as in an electride, count as an atom's unless the density has a maximum there.", "The values leave out spin–orbit coupling."], "values": {"mean_charges_e": {"Ta": 1.61, "Pd": -0.42, "Ga": 0.57}, "charges_of_unlike_sites_e": {"Pd1": -0.29, "Pd2": -0.49, "Pd3": -0.49, "Pd4": -0.38}, "mean_basin_volumes_Å3": {"Ta": 12.9, "Pd": 15.8, "Ga": 12.8}}, "structure": {"cell": {"a": 3.918, "c": 11.768}, "sites": [["Ta", "2g", 0, 0, 0.3269], ["Pd", "1c", 0.5, 0.5, 0], ["Pd", "2e", 0, 0.5, 0.5], ["Pd", "2h", 0.5, 0.5, 0.3355], ["Pd", "4i", 0, 0.5, 0.1694], ["Ga", "1a", 0, 0, 0]], "relaxed_in": "r²SCAN", "starting_structure": "a calculated one from the Alexandria database"}, "ground_state": {"method": "r²SCAN", "program": "our DFT code", "energy_above_hull_meV_per_atom": 46, "magnetic_order": "none"}, "run_times": {"this_property": ["Our DFT code, r²SCAN single point with Bader charges (12 atoms, 486 k-points): 69 s on 4 vCPUs (Intel Xeon)."]}}